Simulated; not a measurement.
{"formula": "C15H16N2O2", "space_group": "P-1", "property": "band gap", "method": {"name": "HSE06, without phonons or spin–orbit coupling, but for the values that name the coupling", "program": "dft", "known_error": ""}, "notes": ["Coordinates of k are in the reciprocal axes of the conventional cell."], "structure": {"cell": {"a": 8.503, "b": 8.923, "c": 9.106, "alpha": 75.14, "beta": 87.86, "gamma": 72.88}, "sites": [["C", "2i", -0.0002, 0.3842, 0.2702], ["C", "2i", 0.0116, 0.2534, 0.0714], ["C", "2i", 0.0678, 0.7004, 0.8017], ["C", "2i", 0.1458, 0.2103, 0.6604], ["C", "2i", 0.1548, 0.2879, 0.0249], ["C", "2i", 0.1657, 0.0648, 0.7705], ["C", "2i", 0.2215, 0.3742, 0.1032], ["C", "2i", 0.2814, 0.8731, 0.4576], ["C", "2i", 0.2817, 0.2637, 0.613], ["C", "2i", 0.3216, 0.9741, 0.8349], ["C", "2i", 0.3616, 0.6693, 0.2941], ["C", "2i", 0.3971, 0.7211, 0.5517], ["C", "2i", 0.4164, 0.7689, 0.3813], ["C", "2i", 0.4392, 0.1726, 0.6744], ["C", "2i", 0.4573, 0.0283, 0.7867], ["H", "2i", 0.0421, 0.808, 0.9925], ["H", "2i", 0.0551, 0.5716, 0.6341], ["H", "2i", 0.023, 0.2808, 0.6139], ["H", "2i", 0.0587, 0.0241, 0.8054], ["H", "2i", 0.1797, 0.7287, 0.7623], ["H", "2i", 0.1564, 0.8742, 0.4372], ["H", "2i", 0.1849, 0.4965, 0.2732], ["H", "2i", 0.2176, 0.2543, 0.9273], ["H", "2i", 0.268, 0.377, 0.5272], ["H", "2i", 0.2971, 0.9872, 0.4649], ["H", "2i", 0.3385, 0.8619, 0.9231], ["H", "2i", 0.3535, 0.6163, 0.5947], ["H", "2i", 0.391, 0.4945, 0.1115], ["H", "2i", 0.417, 0.383, 0.9717], ["H", "2i", 0.4209, 0.042, 0.1635], ["H", "2i", 0.49, 0.733, 0.6225], ["O", "2i", 0.2436, 0.6144, 0.346], ["O", "2i", 0.4354, 0.6454, 0.1759], ["N", "2i", 0.1399, 0.4205, 0.2226], ["N", "2i", 0.3597, 0.4122, 0.0651]], "relaxed_in": "r²SCAN+rVV10", "starting_structure": "a measured one from the Crystallography Open Database"}, "values": {"band_gap_eV": 3.97, "gap_type": "direct", "valence_top_at": "zone-boundary point k = (0.5, 0, −0.5)", "conduction_bottom_at": "zone-boundary point k = (0.5, 0, −0.5)", "least_direct_gap_eV": 3.97, "band_gap_with_spin_orbit_eV": 3.97}, "ground_state": {"method": "r²SCAN+rVV10", "program": "dft", "energy_above_hull_meV_per_atom": 168, "band_gap_eV": 3.14, "magnetic_order": "none"}, "notes_on_the_results": {"notes": ["Spin–orbit coupling doesn't change the gap in r²SCAN on this structure, and so is taken not to change HSE06's."]}, "run_times": {"this_property": ["HSE06 single point with band energies (70 atoms, 12 k-points, bands at 6 k-points): 17 s on 32 vCPUs (AMD EPYC).", "r²SCAN single point, 2 runs (70 atoms): 9 s (18 k-points) and 50 s (72 k-points) on 16 vCPUs.", "r²SCAN single point with band energies, 2 runs (70 atoms, 18 k-points): 9 s (bands at 33 k-points) and 17 s (bands at 78 k-points) on 16 vCPUs (AMD EPYC).", "r²SCAN+SOC single point with band energies (70 atoms, 18 k-points, with a search for the band edges over many further k-points): 17 s on 16 vCPUs (AMD EPYC).", "Together these used 36 vCPU-minutes.", "Of these, the runs added for a study of the band edges with spin–orbit coupling (methods run: r²SCAN, r²SCAN+SOC) used 27 vCPU-minutes.", "A calculation may also rest on runs that weren't added for it."]}}